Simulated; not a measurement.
{"formula": "BaPdTe", "space_group": "I4_1md", "property": "point defect", "of": {"defect": "Br on Te's site"}, "method": {"name": "DD-RSH-CAM supercell at one k-point, with the atoms held where r²SCAN+rVV10 left them after a search in PBEsol, and corrected for its size", "program": "VASP 6.6.1, with our DFT code for the band gap and the permittivities, and pydefect 0.10.1 for the correction", "known_error": "Seventeen donors' levels were 0.19 eV from measured ones on average, but the six deeper than 0.1 eV were 0.4 off and the worst 1.7."}, "notes": ["Charges from +1 to −1 were calculated, in a supercell of 54 atoms whose images lie 12.8 Å apart. There, at one mean-value k-point, away from Γ, VASP relaxed ten defect structures with PBEsol, and then, with r²SCAN+rVV10, the best at each charge that the defect held. A relaxation stops, often at its first step in the second functional, once it is predicted to gain under 4 meV more in the first or 8 meV in the second, and that gain is counted. One that runs out of steps may have up to 50 meV left. The size correction (after Kumagai and Oba) uses a static permittivity of 16.5 to 17.1 by axis.", "Only the nearest neighbours are listed, so longer bonds may be left out.", "The remaining notes are on the crystal's structure and ground state.", "Without spin–orbit coupling, a narrow gap in r²SCAN+rVV10 of a compound of Sb, Te, Hg or Tl can be too wide as well as too narrow."], "caution": "Some of these results are doubtful; see the notes after them.", "structure": {"cell": {"a": 4.625, "c": 16.292}, "sites": [["Ba", "4a", 0, 0, 0], ["Pd", "4a", 0, 0, 0.4178], ["Te", "4a", 0, 0, 0.584]], "relaxed_in": "r²SCAN+rVV10", "starting_structure": "a calculated one from the Alexandria database"}, "values": {"host_band_gap_eV": 1.14, "stable_charges": [1, 0], "transition_levels": [{"charges": "+1/0", "above_valence_band_eV": null, "below_conduction_band_eV": null}]}, "ground_state": {"method": "r²SCAN+rVV10", "program": "our DFT code", "energy_above_hull_meV_per_atom": 60, "magnetic_order": "none"}, "notes_on_the_results": {"notes": ["VASP then ran DD-RSH-CAM on two of the defect's structures and on the perfect cell, with the atoms held. Those are the states that were stable in r²SCAN or might become so, and the hybrid hasn't tested any other charge. The valence-band top is the perfect cell's highest level, moved by r²SCAN's step from its k-point to the true top, and the gap of 1.1 eV is DD-RSH-CAM's by our DFT code. These values leave out spin–orbit coupling, which hardly changes the ground state's gap. DD-RSH-CAM's share of exact exchange falls from 100% at short range to 9% at long range, which is the inverse of the crystal's electronic permittivity, and is half way between at 0.4 Å. Where a band edge is made of d levels whose shell isn't full, DD-RSH-CAM's gap can be far too wide: by 1 to 3 eV in the monoxides from MnO to NiO (Liu et al., 2020, J. Phys.: Condens. Matter 32, 015502). In our tests it is 0.7 eV too wide in TiO₂, whose shell is empty, and in LiCoO₂, whose cobalt has no moment, it is 6.5 eV where HSE06 gives 4.2.", "A carrier is widely spread in the hybrid. In so small a cell its exchange with itself and the size correction then make its level too deep, so that isn't settled.", "As the Fermi level rises through the gap, the defect's charge goes from +1 to 0. (+1/0) isn't settled, and came out 0.99 eV above the valence-band top and 0.15 eV below the conduction-band bottom. No negative state was found to be stable in the gap.", "Counting from the valence-band top, the study from r²SCAN+rVV10's energies, in HSE06's gap of 1.1 eV, has (+1/0) shallow, under 0.01 eV from the conduction-band bottom by a hydrogen-like model.", "At a charge of +1, it has 3 Pd at 2.86 to 2.90 Å, where Te had 3 Pd at 2.69 Å. At a charge of 0, with one unpaired electron, it has 3 Pd at 2.86 to 2.91 Å, where Te had 3 Pd at 2.69 Å.", "At a charge of 0 a carrier has a wide orbital, which in so small a cell gains up to 0.15 eV too much by exchange with itself, so it may be bound that much less.", "At a charge of −1 the extra electrons spread widely from each of the search's usual starting structures that settled in PBEsol, whose conduction band lies too low. So four distorted starting structures were relaxed again at a k-point where that band lies 0.17 eV higher. None gave a settled structure with those electrons localised in the gap. A DX centre isn't ruled out.", "The remaining notes are on the crystal's structure and ground state.", "Another structure of this formula, one from Alexandria in space group P6_3/mmc, lies 11 meV per atom below the crystal."]}, "run_times": {"this_property": ["Our DFT code, r²SCAN DFPT permittivity and Born charges with their ground state (6 atoms, 243 k-points, further k-points of its own for the field's response): 34 s on 16 vCPUs (AMD EPYC).", "Our DFT code, RPA@r²SCAN dielectric matrix at one q-point with its ground state (6 atoms, 9 k-points, 727 empty bands, 150 eV screening cutoff): 27 s on 16 vCPUs (Intel Xeon).", "Our DFT code, DD-RSH-CAM single point (6 atoms, 147 k-points): 53 s on 16 vCPUs (AMD EPYC).", "Our DFT code, DD-RSH-CAM's screened stand-in single point with band energies (6 atoms, 147 k-points, bands at 6 k-points): 3.8 min on 16 vCPUs (Intel Xeon).", "Our DFT code, r²SCAN single point, 2 runs (6 atoms): 8 s (75 k-points) and 12 s (243 k-points) on 4 vCPUs (AMD EPYC).", "Our DFT code, r²SCAN single point with band energies, 3 runs (6 atoms, 147 k-points): from 10 s (bands at 9 k-points) to 23 s (bands at 87 k-points) on 4 vCPUs, summing to 43 s.", "Our DFT code, HSE06 single point with band energies (6 atoms, 147 k-points, bands at 5 k-points): 2.5 min on 16 vCPUs (AMD EPYC).", "Our DFT code, HSE06 single point (6 atoms, 147 k-points): 64 s on 16 vCPUs (Intel Xeon).", "Our DFT code, r²SCAN DFPT Γ-point phonons, permittivity and Born charges with their ground state (6 atoms, 243 k-points, further k-points of its own for the field's response): 82 s on 16 vCPUs (AMD EPYC).", "pydefect, finite-size charge corrections, 10 runs: 2 to 3 s each on 4 vCPUs (AMD EPYC), summing to 21 s.", "Its runs, timed or not, include those on the perfect crystal, and the semilocal search for the defect's structures."]}}